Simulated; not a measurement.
{"formula": "CaMg2Br6", "space_group": "C2/m", "property": "Bader charges", "method": {"name": "r²SCAN+rVV10, with Bader's analysis of the density", "program": "our DFT code", "known_error": "In our tests on over 100 crystals, our DFT code's and VASP's mean charges of an element differed by 0.01 e in the median, and by about 0.3 e at most, in perchlorates, where our DFT code's match a calculation with all the electrons."}, "notes": ["Sites are numbered by element in the order of the structure's list, and are given only where an element's atoms differ by 0.05 e or more.", "A Bader charge is not an oxidation state: in a salt it's usually smaller, and in an alloy it also counts how the atoms share the space.", "Our own script averages the atoms' charges, and gives any maximum of the density on a bond between two like atoms of a non-metal or metalloid to those atoms.", "The remaining notes are on the crystal's structure and ground state.", "The gap of a halide in r²SCAN+rVV10 is typically 25 to 35% too narrow, by our tests."], "values": {"mean_charges_e": {"Ca": 1.54, "Mg": 1.71, "Br": -0.83}, "charges_of_unlike_sites_e": {"Br1": -0.83, "Br2": -0.86, "Br3": -0.8}, "mean_basin_volumes_Å3": {"Ca": 13.3, "Mg": 6.0, "Br": 38.3}}, "structure": {"cell": {"a": 16.868, "b": 3.946, "c": 7.871, "beta": 101.52}, "sites": [["Ca", "2a", 0, 0, 0], ["Mg", "4i", 0.3303, 0, 0.6606], ["Br", "4i", 0.1735, 0, 0.1069], ["Br", "4i", 0.1694, 0, 0.5738], ["Br", "4i", 0.4924, 0, 0.7359]], "relaxed_in": "r²SCAN+rVV10", "starting_structure": "a calculated one from the Alexandria database"}, "ground_state": {"method": "r²SCAN+rVV10", "program": "our DFT code", "energy_above_hull_meV_per_atom": 15, "magnetic_order": "none"}, "run_times": {"this_property": ["Our DFT code, r²SCAN+rVV10 single point with Bader charges (9 atoms, 160 k-points): 38 s on 4 vCPUs (Intel Xeon)."]}}